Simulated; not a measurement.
{"formula": "CsPuCl6", "space_group": "C2/m", "property": "refractive index and optical absorption", "method": {"name": "r²SCAN+rVV10 by independent particles, moved to HSE06's gap, without excitons, local fields, phonons or spin–orbit coupling", "program": "dft", "known_error": "We have no test on magnets, and in our tests on 54 other crystals with direct gaps over 1.2 eV, it missed the refractive index measured below the gap by 3% on average."}, "notes": ["In a magnet one shift for all transitions is crude, and those within an ion's own shell, which colour many such crystals, are missing. With Pu, spin–orbit coupling could lower the edge by anything from almost nothing to about 1.2 eV, and no value from this spectrum is corrected for that. If p, d or f levels of Pu form a band edge, spin–orbit coupling mixes them, which can brighten a weak or forbidden transition, though not one that parity forbids, and can shrink the spread between polarisations. r²SCAN+rVV10 misplaces the f levels of Pu, so the transitions from or to them are unreliable.", "Spin–orbit coupling, which is left out, splits a partly filled f shell, and may change the gap and this spectrum markedly.", "The onsets share the error of HSE06's gap. We have no test on such magnets, and in our tests on four magnetic dioxides of actinides HSE06 missed the measured gap by 0.3 eV on average.", "The remaining notes are on the crystal's structure and ground state.", "A partly filled 5f shell has several states in r²SCAN, and a calculation can end in one that is up to 0.1 eV per atom above the lowest, with another gap and another ranking of the magnetic orders. An order of the 5f electrons can distort a crystal far more here than it really does: in our tests it strained a cubic one by 3.5%.", "r²SCAN puts the filled 5f levels of plutonium too high and the empty ones too low, so the real gap may be much wider than r²SCAN's, as it was by 1.5 to 2 eV in our tests of three dioxides.", "r²SCAN+rVV10 can choose the wrong magnetic order, or give one to a crystal that really has none."], "caution": "The crystal's structure or ground state is in some doubt; see the notes after the results.", "values": {"refractive_index_at_long_wavelengths": 1.87, "electronic_permittivity": 3.5, "refractive_index_at_589_nm": 2.0, "refractive_index_at_589_nm_by_polarisation": {"at 24° from a": 1.99, "along b": 2.01, "at 52° from c": 2.02}, "birefringence_at_long_wavelengths": 0.009, "birefringence_at_589_nm": 0.03, "abbe_number": null, "onset_of_direct_absorption_at_1_per_μm_eV": 2.37, "onset_above_band_gap_eV": 0.24, "onset_of_direct_absorption_at_10_per_μm_eV": 2.91, "direct_absorption_at_589_nm_per_μm": 0, "efficiency_of_an_ideal_solar_cell_0.5_μm_thick_by_direct_absorption_percent": 13.0}, "structure": {"cell": {"a": 12.117, "b": 7.01, "c": 7.153, "beta": 118.25}, "sites": [["Cs", "2a", 0, 0, 0], ["Pu", "2d", 0, 0.5, 0.5], ["Cl", "4i", 0.3962, 0, 0.7306], ["Cl", "8j", 0.1494, 0.2485, 0.7306]], "relaxed_in": "r²SCAN+rVV10", "starting_structure": "a calculated one from the Alexandria database"}, "ground_state": {"method": "r²SCAN+rVV10", "program": "dft", "energy_above_hull_meV_per_atom": 67, "magnetic_order": "antiferromagnetic"}, "notes_on_the_results": {"notes": ["Every transition is moved up by 0.96 eV, which makes the least direct gap 2.13 eV, as in HSE06. That is also its band gap.", "The transition across r²SCAN+rVV10's least direct gap is forbidden or nearly so: its Kane energy 2|p|²/m is under 0.01 eV. The first transition at that point whose mean Kane energy is 1 eV or more lies 3.02 eV higher.", "Some polarisation reaches 1 per μm at 2.35 eV, and at 2.54 eV all of them do, a spread of 0.20 eV. The first polarisation lies along b and the last at 12° from c, 90° apart.", "Up to 9 eV, the mean ε₂, smoothed by 0.1 eV, has 6 peaks, of which the lowest in energy and the most prominent are 1.3 at 2.9 eV, 3.3 at 5.0 eV, 2.7 at 7.0 eV and 2.5 at 8.6 eV.", "The mean index rises by 0.1801 from 656 to 486 nm, for an Abbe number of 5.6, which doesn't count, since the crystal absorbs at or near those wavelengths.", "Sunlight (AM1.5G) offers 11.9 mA/cm² above the band gap of 2.13 eV, of which a film 500 nm thick on a mirror, with no reflection at its front, absorbs 7.8. With only the radiative loss of a perfect absorber with that gap, a film's efficiency would be 13.0%.", "The remaining notes are on the crystal's structure and ground state.", "The crystal's relaxation began in space group R-3m with 8 atoms in the primitive cell, and didn't keep that symmetry.", "The ground state's moments on plutonium are the spins alone, without the orbital moments that spin–orbit coupling brings. The real moments on plutonium, and their order, may be quite different, or they may vanish."]}, "run_times": {"this_property": ["HSE06 single point with band energies, 2 runs (16 atoms, 15 k-points, bands at 6 k-points, spin-polarised): 12 to 17 min each on 16 vCPUs (Intel Xeon).", "PBEsol+U single point, 2 runs (16 atoms, 9 k-points, spin-polarised): 10 to 50 s each on 4 vCPUs (AMD EPYC).", "PBEsol+U search for the lowest filling of the orbitals (16 atoms, 9 k-points, spin-polarised, light settings): 67 s on 4 vCPUs (AMD EPYC).", "r²SCAN+rVV10 single point with independent-particle optics, 2 runs (16 atoms, 81 k-points, spin-polarised): 2.4 min (1 k-point for the optics, 51 empty bands) and 18 min (116 empty bands, k·p interpolation between the k-points) on 16 vCPUs (Intel Xeon).", "Together these used 13 vCPU-hours."]}}